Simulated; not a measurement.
{"material": "CrB₂ on BAs(001)", "family": "semiconductors under one contact", "design": {"semiconductor": "BAs", "face": "(001)", "contact": "CrB2"}, "method": "Our DFT code. The contact is strained by up to 7% to fit the semiconductor's face, in up to eight orientations. For each, the learned potential PET-MAD searches where the two crystals end and how their outer atoms lie. Cells are ranked by its interface energy plus its energy for straining 1 nm of the contact. The lowest four, of those within 0.4 J/m² of the lowest, are relaxed in r²SCAN with PAW at 480 eV. Each alternates semiconductor and contact, with no vacuum and two interfaces, which are searched separately. Unless the face is polar, its barrier is the mean of the two. The electrostatic potential in the semiconductor's middle places the bulk's HSE06 band edges against r²SCAN's Fermi level, and the result is the mean over the cells. A cell's k-mesh is shifted to leave out the zone's centre and its other high-symmetry points, so that r²SCAN's narrow gap holds the Fermi level back less. VASP supplied the edges' small steps from the k-mesh to the true extrema, and the valence edge's rise by spin–orbit coupling.", "check_against_measurements": {"summary": "The calculated electron barriers were compared with 84 published values, for cleanly laid metals and a few silicides on 16 semiconductors, and their difference between two semiconductors under one contact was 0.42 eV off (root mean square), or 0.38 eV without two partly finished cases. Diamond, SiC, GaN and ZnO were then set aside, as their barriers had been 0.6 to 1.2 eV off in separate checks of changing the contact, and on the other eleven it was 0.30 eV off, against 0.58 eV for predicting none, with barriers that were 0.16 eV too low on average, and nearly 0.4 eV on ZnS, ZnTe and CdTe. The difference between two contacts on one III–V crystal was worse than predicting none, and so was that between two nitrides or other such compounds on Si or Ge. On Ge, counting a later comparison, six of the seven contacts that were calculated under 0.35 eV measure 0.49 to 0.60. The ordered alloys, InAs, GaSb, AlSb, AlP, BP, BAs, BeTe, CdSe, the polar faces of CdS, compound contacts on any of these but Si and Ge, hole barriers, interface energies and the effect of changing the face are unchecked.", "properties": {"electron barrier": {"bar": "missed, with an error in a change of 0.42 eV, against a bar of 0.40 and 1.50 for predicting no change, once two partly finished cases are counted", "least_change_taken_as_resolved": "0.45 eV"}}, "failed": {"a barrier's change between two contacts on one III–V crystal": "an error in a change of 0.22 eV, against a bar of 0.40 and 0.17 for predicting no change", "a barrier's change between two nitrides or other such compounds on Si or Ge": "an error in a change of 0.36 eV, against a bar of 0.40 and 0.26 for predicting no change"}}, "no_result": "1 of its 1 cells gave no result, as their electrons didn't reach self-consistency, their distances or energies were impossible, or their runs were lost.", "run_times": ["structure search with the learned potential PET-MAD (150 atoms): 632 s on 16 vCPUs (Intel Xeon)."]}